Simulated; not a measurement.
{"what": "Modifying a surface, as before an etch: added F, on bare Cu(110)", "coverage": "16 F atoms in the cell, which is 22.3 per nm², or 2 for each (1×1) cell of the unreconstructed face", "series": "The coverage changes, through 1, 2, 4, 6, 8, 12 and 16 in the cell.", "method": "Plane-wave PAW DFT in our DFT code, with a smooth cutoff centred on 570 eV, a Γ-centred 3×5 mesh, a dipole correction, and Gaussian smearing of 0.2 eV, extrapolated to zero. Slabs and gases were relaxed in r²SCAN+rVV10. RPBE and rev-vdW-DF2 are single points on the r²SCAN+rVV10 structures and lattice, and of those only rev-vdW-DF2 has dispersion. The cell keeps the untreated lattice, so a modified layer can be strained. Energies have no zero-point, thermal or spin–orbit terms, and none is a barrier. Each slab's energy had a search for lower electronic states, spin-polarised ones included. Each gas is the lowest of a few shapes, in each functional's own lowest spin, which needn't be the measured ground state.", "starting_surface": "Cu₆₄, over 71.7 Å². The slab was cut from the bulk crystal, with 8 atomic layers. The lowest 3 are held at the bulk's places.", "search": "Basin hopping with short anneals, on the learned potentials PET-MAD-XS and PET-MAD-S (1.6), which have no spin, tried 17,216 structures, with the added atoms on the surface, in its bonds and beneath it. From the lowest, 400 more were tried on another learned potential. The lowest structures with other added elements were also tried here, first on a learned potential. The surface's own atoms could move, but none was added or lost. A structure didn't count if a molecule had come off, if two like added atoms had bonded, if one lay among the held atoms, or if it stood over 6 Å above the starting top. DFT calculated 20 of them and relaxed 11, with PET-MAD-S choosing the optimiser's steps. DFT ranked them without spin, apart from the few that had a search for lower states, and then tried 19 of the others again with spin. The lowest in this cell needn't be the real surface's form, nor one that it can reach.", "known_errors": "This kind's check against measurements passed for structures, and missed for energies and levels. In r²SCAN+rVV10, 25 bond lengths of adatoms on metals, Si and Ge were off by a mean 1.3% (0.03 Å), and the commonest site was right in all 30 layers, though for I on Ni(100) the lowest structure was a rebuilt one, and not the measured overlayer. It overbound H, O, Cl and I on metals by a mean 12% of the bond to the free atom (0.41 eV in 14 cases, against a mark of 8%), and by 28% in the four with a halogen. On those 14, rev-vdW-DF2 erred by 12% and RPBE by 5%. They take the lowest calculated coverage, which can be below the measured one. In r²SCAN+rVV10, eight changes of a work function, ionisation energy or electron affinity were off by a mean 38% (0.51 eV, against a mark of 25%), and 11 of 12 measured signs were right. The largest error was 87% (2.6 eV), for O on diamond, where the search found a rebuilt layer that the real surface needn't have. Against nine measured enthalpies of reactions among main-group gases, the bare electronic energies were off by a mean 2% (0.16 eV) in r²SCAN+rVV10, 8% in RPBE, 5% in rev-vdW-DF2 and 2% in HSE06. Against four of tungsten's fluorides, which also lack spin–orbit coupling, r²SCAN+rVV10 overbound by a mean 7% (0.9 eV). Removal energies haven't been checked against measurements, and aren't etch rates. They can jump by several eV between coverages, with how well the hole heals. Of about 1,600 whose remaining atoms another calculation also reached, a fifth were over 10% lower with the rest in its lowest known form. RPBE's removal energies can be far below the others'. In one test each on Si, TiN and HfO₂, relaxing the slabs in RPBE at its own volume raised them by 1, 5 and 19% (up to 0.65 eV), which closed under a fifth of that difference. A second search, twice as hard and from another seed, ended over 0.05 eV a cell above or below the first in 3 of 78 plain overlayers, and in 33 of 76 rebuilt layers. Those 33 differed by a median 3% of the mean reaction energy (0.04 eV), and four by over 10%. On the same structures and one k-point, VASP differed from our DFT code by a mean 0.7% in both 173 reaction energies (0.01 eV) and 100 removal energies (0.03 eV). Lower structures can still have been missed. A rebuilt layer's shift of levels depends on the structure that its search ended in, which all the methods share. In 76 such layers a second search moved it by a mean 22% (0.24 eV) in r²SCAN+rVV10, and by up to 2 eV, with a change of sign. It moved 78 plain overlayers' shifts by a mean 4%, and seven of those by 0.05 to 0.5 eV.", "lowest_structure_in_r²SCAN+rVV10": "Back bonds broken in the cell: 24. Added atoms that lie beneath a neighbour: 4. Atoms other than H, N, O, S and halogens that lie over 1.2 Å from the starting places that they best match: 4 Cu (up to 2.2 Å; 4 lifted by over 1.5 Å, and at most 1.9).", "reaction_energies_eV (negative is downhill)": [{"reaction": "1/2 F₂(g) → F(surface)", "mean_from_the_starting_surface": {"r²SCAN+rVV10": -2.97, "RPBE": -2.21, "rev-vdW-DF2": -2.56}, "methods_on_its_sign": "they agree", "mean_from_12_to_16_in_the_cell": {"r²SCAN+rVV10": -2.79, "RPBE": -1.82, "rev-vdW-DF2": -2.31}}, {"reaction": "F(g) → F(surface)", "mean_from_the_starting_surface": {"r²SCAN+rVV10": -3.83, "RPBE": -3.19, "rev-vdW-DF2": -3.74}, "methods_on_its_sign": "they agree"}, {"reaction": "HF(g) → F(surface) + 1/2 H₂(g)", "mean_from_the_starting_surface": {"r²SCAN+rVV10": -0.15, "RPBE": 0.49, "rev-vdW-DF2": 0.15}, "methods_on_its_sign": "they disagree"}], "taking_off_an_atom": {"about": "The energy to take one atom of the surface into the gas, alone or with ligands from within 5 Å. PET-MAD-S ranked up to 12 unlike atoms that have enough within that reach, mostly with only their own and the nearest others, and DFT relaxed what the easiest of those left behind. That had no further search, so each value is an upper bound on its reaction's energy in this cell. A lone atom was taken from a modified site. Bonds and moves are net changes, since a like atom can drop into the hole. Only these products were tried.", "from_this_surface": [{"leaves_as": "Cu(g)", "its_unpaired_electrons_in_r²SCAN+rVV10": 1, "energy_eV": {"r²SCAN+rVV10": 4.22, "RPBE": 3.01, "rev-vdW-DF2": 3.64}, "methods_on_the_sign": "they agree", "bonds_cut": {"Cu–Cu": 7, "Cu–F": 3}, "net_bonds_gained_by_the_rest": {"Cu–F": 2}, "atoms_tried": 4, "largest_move_of_the_rest_Å": 0.72}, {"leaves_as": "CuF(g)", "its_unpaired_electrons_in_r²SCAN+rVV10": 0, "energy_eV": {"r²SCAN+rVV10": 3.64, "RPBE": 1.34, "rev-vdW-DF2": 2.64}, "methods_on_the_sign": "they agree", "bonds_cut": {"Cu–Cu": 7, "Cu–F": 4}, "net_bonds_gained_by_the_rest": {"Cu–F": 1}, "its_ligands": "It had 1 of its 1 ligand already.", "atoms_tried": 4, "largest_move_of_the_rest_Å": 1.78}, {"leaves_as": "CuF₂(g)", "its_unpaired_electrons_in_r²SCAN+rVV10": 1, "energy_eV": {"r²SCAN+rVV10": 2.96, "RPBE": 0.32, "rev-vdW-DF2": 2.05}, "methods_on_the_sign": "they agree", "bonds_cut": {"Cu–Cu": 7, "Cu–F": 9}, "its_ligands": "It had 2 of its 2 ligands, but by the net change it left 2 of those behind, and took 2 from other atoms.", "atoms_tried": 4, "largest_move_of_the_rest_Å": 1.49}], "from_the_starting_surface": [{"leaves_as": "Cu(g)", "its_unpaired_electrons_in_r²SCAN+rVV10": 1, "energy_eV": {"r²SCAN+rVV10": 4.51, "RPBE": 3.31, "rev-vdW-DF2": 3.91}, "methods_on_the_sign": "they agree", "bonds_cut": {"Cu–Cu": 7}, "atoms_tried": 3, "largest_move_of_the_rest_Å": 0.06}]}, "the_modified_layer": {"about": "All in r²SCAN+rVV10, as means over each group. For the surface's own atoms, two numbers are the values before and after the modification. Bonds are judged by distance. A back bond joins two of the starting surface's atoms, other than H and terminal groups, and counts as broken once it's 25% longer or another atom has gone into it. ICOHP (more negative for a stronger covalent bond, and not a bond energy) and the bond order ICOBI come from our DFT code's own, still provisional projection, and compare only between bonds of the same elements. Bader's charges are left out where their basins are in doubt. Löwdin's depend on the projection, and show only trends.", "added_atoms": [{"atoms": "8 F, bonded to 3 Cu", "height_over_those_Å": 0.97, "Bader_charge_e": -0.72, "Löwdin_charge_e": -0.66, "F–Cu": {"length_Å": 2.067, "range_Å": [1.91, 2.2], "ICOHP_eV": -1.11, "ICOBI": 0.12}}, {"atoms": "4 F, bonded to 2 Cu", "height_over_those_Å": 0.75, "Bader_charge_e": -0.68, "Löwdin_charge_e": -0.62, "F–Cu": {"length_Å": 1.852, "ICOHP_eV": -2.19, "ICOBI": 0.27}}, {"atoms": "4 F, bonded to 3 Cu, with at least one of those over 0.6 Å above it", "height_over_those_Å": 0.69, "Bader_charge_e": -0.72, "Löwdin_charge_e": -0.66, "F–Cu": {"length_Å": 2.074, "range_Å": [1.9, 2.2], "ICOHP_eV": -1.15, "ICOBI": 0.13}}], "lowest_and_highest_added_atom_over_the_starting_top_Å": [-0.37, 2.7], "mean_distance_to_the_nearest_like_added_atom_Å": {"F": 2.61}, "the_surface's_atoms": [{"atoms": "8 Cu, bonded to 1 F of the added atoms", "rise_Å": -0.09, "Bader_charge_e": [0.0, 0.2], "change_of_Löwdin_charge_e": 0.15, "back_bonds_an_atom": {"before": 11.5, "kept": 10.0, "broken": 1.5}, "kept_back_bonds": {"to": "Cu", "length_Å": [2.522, 2.514], "ICOHP_eV": [-0.83, -0.82], "ICOBI": [0.104, 0.111]}}, {"atoms": "4 Cu, bonded to 2 F of the added atoms", "rise_Å": 0.04, "Bader_charge_e": [-0.01, 0.39], "change_of_Löwdin_charge_e": 0.27, "back_bonds_an_atom": {"before": 11.0, "kept": 9.0, "broken": 2.0}, "kept_back_bonds": {"to": "Cu", "length_Å": [2.521, 2.549], "ICOHP_eV": [-0.82, -0.75], "ICOBI": [0.107, 0.11]}}, {"atoms": "4 Cu, bonded to 3 F of the added atoms", "rise_Å": 0.12, "Bader_charge_e": [0.0, 0.57], "change_of_Löwdin_charge_e": 0.5, "back_bonds_an_atom": {"before": 7.0, "kept": 7.0}, "kept_back_bonds": {"to": "Cu", "length_Å": [2.474, 2.529], "ICOHP_eV": [-0.93, -0.76], "ICOBI": [0.142, 0.122]}}, {"atoms": "4 lifted Cu, bonded to 4 F of the added atoms", "rise_Å": 1.94, "Bader_charge_e": [0.0, 1.39], "change_of_Löwdin_charge_e": 1.18, "size_of_the_Hirshfeld_moment_μB": [0, 0.71], "back_bonds_an_atom": {"before": 7.0, "kept": 0.0, "broken": 7.0}}], "broken_back_bonds_in_the_cell": 24, "the_cell's_net_and_summed_absolute_moments_μB": {"after": [0.0, 3.2]}}, "levels_eV": {"work_function_before_and_after": {"r²SCAN+rVV10": [4.54, 6.46], "RPBE": [4.3, 6.18], "rev-vdW-DF2": [4.73, 6.66]}, "its_change": {"r²SCAN+rVV10": 1.91, "RPBE": 1.89, "rev-vdW-DF2": 1.93}}, "other_structures": {"others_that_r²SCAN+rVV10_relaxed_to_within_0.01_to_0.2_eV_a_cell": 2, "some_with_other_sites_or_bonds (which needn't be the next lowest)": [{"r²SCAN+rVV10_energy_above_this_one_eV_a_cell": 0.18, "added_atoms": "6 F bonded to 3 Cu; 6 F bonded to 3 Cu, with at least one of those over 0.6 Å above it; 4 F bonded to 2 Cu. Broken bonds of the surface's own: 38."}, {"r²SCAN+rVV10_energy_above_this_one_eV_a_cell": 0.24, "added_atoms": "8 F bonded to 3 Cu, with at least one of those over 0.6 Å above it; 7 F bonded to 2 Cu; 1 F bonded to 3 Cu. Broken bonds of the surface's own: 30."}]}, "structure": {"about": "Relaxed in r²SCAN+rVV10, in Cartesian Å, and without its 32 deepest atoms.", "cell": [[10.07, 0.0, 0.0], [0.0, 7.121, 0.0], [0.0, 0.0, 28.0]], "added": ["F 6.01 6.78 13.42", "F 0.98 6.78 13.42", "F 3.49 0.34 13.42", "F 8.53 0.34 13.42", "F 1.55 4.51 12.15", "F 4.07 2.61 12.15", "F 6.59 4.51 12.15", "F 9.11 2.61 12.15", "F 3.99 5.32 11.74", "F 6.51 1.80 11.74", "F 9.03 5.32 11.74", "F 1.47 1.80 11.74", "F 2.25 6.75 10.36", "F 7.28 6.75 10.36", "F 9.80 0.38 10.36", "F 4.76 0.38 10.36"], "others": ["Cu 5.03 1.04 12.67", "Cu 10.06 1.04 12.67", "Cu 2.51 6.08 12.67", "Cu 7.55 6.08 12.67", "Cu 0.11 3.67 10.85", "Cu 5.14 3.67 10.85", "Cu 2.62 3.45 10.85", "Cu 7.66 3.45 10.85", "Cu 8.85 5.38 9.63", "Cu 3.81 5.38 9.63", "Cu 1.30 1.74 9.63", "Cu 6.33 1.74 9.63", "Cu 1.27 5.28 9.48", "Cu 6.30 5.28 9.48", "Cu 8.82 1.84 9.48", "Cu 3.78 1.84 9.48", "Cu 7.56 3.54 8.34", "Cu 0.01 3.58 8.34", "Cu 2.53 3.54 8.34", "Cu 5.05 3.58 8.34", "Cu 7.55 0.02 8.21", "Cu 10.07 7.10 8.21", "Cu 2.52 0.02 8.21", "Cu 5.03 7.10 8.21", "Cu 6.28 1.80 7.07", "Cu 8.80 5.32 7.07", "Cu 1.25 1.80 7.07", "Cu 3.77 5.32 7.07", "Cu 6.30 5.32 7.01", "Cu 1.26 5.32 7.01", "Cu 8.82 1.80 7.01", "Cu 3.78 1.80 7.01"]}, "run_times": ["r²SCAN+rVV10 relaxation of the starting surface in our DFT code, with other functionals' single points (64 atoms): 1,625 s on 16 vCPUs (AMD EPYC).", "r²SCAN+rVV10 relaxations of a gas in our DFT code, with other functionals' single points, 7 runs (1 to 3 atoms): 29 to 1,851 s each on 8 vCPUs (AMD EPYC, Intel Xeon).", "relaxations with the treatment undone, on the learned potential PET-MAD-S (1.6): 40 s on 32 vCPUs (AMD EPYC).", "r²SCAN+rVV10 relaxations of the surfaces that products leave behind, in our DFT code, with other functionals' single points, 2 runs (63 to 78 atoms): 877 to 18,468 s each on 32 vCPUs (AMD EPYC, AMD EPYC 9755).", "basin hopping on the learned potentials PET-MAD-XS and PET-MAD-S (1.6), 2 runs (80 atoms): 1,552 to 1,936 s each on 16 vCPUs (AMD EPYC, Intel Xeon).", "random changes to structures, with no calculation, 2 runs: 5 s each on 4 vCPUs (AMD EPYC, Intel Xeon).", "relaxations with a learned potential, and not DFT, 3 runs (80 atoms): 2 to 36 s each on one shared H100.", "r²SCAN+rVV10 relaxations of a coverage's candidates in our DFT code, with other functionals' single points, 2 runs (80 atoms): 4,334 to 21,324 s each on 32 vCPUs (AMD EPYC, Intel Xeon)."]}